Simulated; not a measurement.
{"material": "amorphous SiO₂/largely crystalline HfO₂ with an oxide layer of 50% Ca and 50% Sm", "family": "dipole layers between amorphous silica and largely crystalline hafnia", "design": {"dopant": "Sm", "codopant": "Ca", "share": 50}, "added_cations_1e14_per_cm2": {"Ca": 3.63, "Sm": 3.63}, "method": "Learned potentials made this structure. NEP89 quenched the two films, and PET-MAD relaxed them, and then, with every mass set to 25 u, melted the middle of the stack at 5000 K, held it at 3200 K for 4.5 ps, cooled it to 1400 K in 9 ps and then to 100 K, and relaxed it. r²SCAN in our DFT code at 500 eV (PAW, Γ point, dipole correction) then relaxed it for up to 12 steps, towards 0.12 eV/Å. Atoms tagged 0 stayed where the potentials put them, and those tagged 2 moved as one body. The undoped stacks' and crystalline oxides' values were calculated beforehand in our DFT code, with the same PAW files. A threshold shift is the vacuum step of a blank, which is the same stack with a layer of HfO₂, less this stack's. The learned potential is poor for open 4f shells, so it melted Y in place of Sm, and only the DFT relaxation tells the two apart. There Sm is trivalent, with its 4f electrons held in the core, so their levels are left out of the gap.", "check_against_measurements": "This method missed its check: for six elements, differences between mean shifts were 0.32 V off, where 0.25 was allowed and predicting no change gives 0.44. That supports a large change's direction, and not its size. The other quantities are unchecked. No measured shift was compared for Ca. No measured shift was compared for Sm.", "limits": "There is no silicon channel, gate metal or fixed charge, and the layer was put at the interface by hand. The potentials have no explicit long-range electrostatics. PET-MAD's energies favour large dipoles more than r²SCAN's do, so it probably exaggerates differences between layers. The slab's free faces can set its gap. The melt's height is fixed by an assumed volume for each oxide, which the added thickness mostly repeats.", "note": "This is one small glass. Its step scatters from glass to glass by 0.6 to 1.2 V, depending on the layer, so only the mean of many is a prediction. A state's shares are as our DFT code divides it among the atoms, and another division would give other shares.", "caution": "Some of these results are doubtful; see the notes after them.", "zero_of_the_shifts": "The blank only adds HfO₂ to HfO₂, which should shift nothing, yet its vacuum step lies 0.26 ± 0.05 V from that of the stack with no layer, for an unknown cause. So the zero of these shifts is unsure by about that much, and those from the blank were mostly more negative than the measured ones.", "threshold_shift_of_all_cells_V": {"mean": -0.645, "standard_error": 0.078, "cells": 128, "mean_from_the_stack_with_no_layer": -0.38}, "r2SCAN": {"vacuum_step_hafnia_less_silica_eV": -1.805, "slab_gap_eV": 3.719, "highest_filled_state_shares": {"O": 0.95, "Si": 0.03, "Hf": 0.0, "Ca": 0.02, "Sm": 0.0}, "lowest_empty_state_shares": {"O": 0.4, "Si": 0.0, "Hf": 0.6, "Ca": 0.0, "Sm": 0.0}, "threshold_shift_V": 0.703, "largest_force_left_eV_per_angstrom": 0.164, "dopants": {"Ca": {"effective_coordination_number": 4.17, "oxygen_bond_angstrom": 2.341, "share_of_its_oxygens_on_Si": 0.69, "share_of_its_oxygens_on_Hf": 0.31}, "Sm": {"effective_coordination_number": 6.3, "oxygen_bond_angstrom": 2.406, "share_of_its_oxygens_on_Si": 0.32, "share_of_its_oxygens_on_Hf": 0.73}}, "Si_O_Si_bridges": 42, "oxygens_on_one_Si": 12, "O_O_bonds": 0}, "structure_from_the_learned_potentials": {"cell_angstrom": [10.5, 10.5, 29.0], "elements": "O Si O Si O O Si Si O Si O Si O O O O Si O O O O Si Si O O O Si O O O O O Si O O O O Si O O O O Si O O Si Si Si O O O Si O O Si O O O O O O Si Si O O O O O Si Si Si Si O O O O O Hf O Hf O Hf O O O O Hf O O O Hf O O O Hf Hf O O O O O Hf O O O Hf O O O O O Hf Hf Hf Hf Hf Hf O O Hf O O O O Hf Hf O Hf O O Hf O Hf O O O O Hf Hf Hf O O O O O O O O O O O Ca Sm Ca Ca Sm O Sm Ca O Sm O", "tags": "110001111000001110101000011001101010100010010100000011001001111111111100121211121111221212211211111221221222122112122122212212122222111122121211111111111111111111", "positions_angstrom": [[2.404, 9.468, 13.816], [6.935, 3.658, 10.802], [5.775, 4.204, 5.52], [0.482, 7.724, 6.163], [7.397, 4.171, 7.529], [3.117, 4.043, 9.996], [5.308, 10.324, 10.539], [3.069, 8.558, 15.071], [9.258, 4.914, 13.668], [7.151, 4.893, 6.083], [1.87, 5.605, 8.398], [2.647, 4.184, 8.408], [4.549, 8.046, 6.421], [10.038, 4.964, 7.394], [7.055, 2.579, 9.61], [7.203, 5.139, 10.186], [6.282, 6.411, 9.805], [0.224, 9.252, 5.618], [7.318, 7.697, 9.812], [6.677, 8.81, 7.534], [5.404, 3.574, 11.33], [1.114, 0.074, 6.071], [10.056, 5.0, 5.763], [2.691, 8.866, 8.324], [0.391, 0.531, 7.439], [1.281, 7.196, 11.638], [4.17, 4.62, 11.142], [0.072, 7.45, 7.738], [1.223, 1.496, 5.29], [10.14, 6.152, 9.869], [0.369, 0.129, 12.375], [8.544, 4.627, 5.259], [3.164, 9.737, 9.599], [0.797, 4.043, 5.283], [1.981, 1.496, 14.229], [3.434, 2.932, 5.574], [6.746, 10.163, 9.792], [5.918, 7.465, 7.052], [4.088, 4.281, 7.673], [10.306, 6.548, 5.281], [3.03, 7.032, 14.571], [8.363, 1.619, 7.624], [0.286, 5.98, 8.419], [8.02, 3.319, 11.934], [2.669, 10.062, 6.124], [8.38, 3.546, 13.502], [9.507, 0.617, 8.247], [7.537, 9.067, 8.879], [5.611, 6.534, 8.344], [2.092, 7.518, 6.111], [8.942, 9.605, 8.351], [4.738, 3.371, 6.477], [10.038, 8.85, 10.6], [9.998, 0.866, 9.825], [7.131, 2.637, 8.014], [1.788, 3.089, 7.536], [9.063, 7.008, 12.058], [5.706, 2.26, 7.247], [6.842, 6.506, 6.115], [9.218, 2.343, 14.192], [1.841, 10.206, 10.345], [0.283, 10.275, 10.778], [8.965, 6.517, 13.588], [4.914, 6.106, 10.723], [3.534, 4.976, 12.558], [4.253, 8.922, 10.58], [5.416, 0.344, 12.012], [4.225, 0.481, 9.436], [1.193, 0.137, 13.809], [10.327, 7.286, 11.057], [1.808, 2.898, 5.899], [3.081, 8.616, 6.758], [1.919, 8.085, 19.849], [2.029, 9.041, 23.737], [8.908, 7.893, 19.705], [5.529, 9.039, 23.733], [6.703, 0.557, 14.946], [0.206, 6.936, 19.635], [7.257, 0.522, 17.836], [3.78, 2.641, 23.3], [3.66, 0.321, 17.881], [3.987, 1.397, 19.522], [6.69, 7.636, 18.152], [3.66, 5.625, 17.98], [3.782, 4.111, 21.909], [7.281, 4.11, 21.918], [5.312, 4.284, 18.003], [2.038, 6.598, 23.682], [2.099, 8.635, 16.357], [0.279, 4.114, 21.921], [7.278, 2.637, 23.304], [0.284, 8.096, 17.902], [7.262, 4.849, 18.371], [9.028, 6.597, 23.689], [3.641, 6.826, 19.615], [0.112, 1.42, 19.563], [2.046, 0.483, 19.994], [5.572, 0.174, 20.06], [9.023, 0.169, 20.041], [2.033, 3.79, 23.729], [7.283, 1.384, 21.718], [7.197, 2.22, 15.8], [3.787, 6.639, 21.723], [0.271, 1.388, 21.723], [2.031, 5.468, 20.05], [5.532, 5.228, 22.206], [0.277, 9.359, 21.924], [7.282, 6.637, 21.727], [8.91, 2.807, 16.769], [3.778, 9.359, 21.917], [9.027, 3.788, 23.737], [9.225, 4.234, 18.161], [2.042, 4.371, 18.099], [3.78, 7.89, 23.31], [2.09, 9.421, 18.272], [0.279, 7.892, 23.317], [9.029, 5.229, 22.213], [5.746, 2.727, 19.44], [5.53, 1.345, 23.669], [7.279, 7.889, 23.314], [3.778, 1.384, 21.718], [0.346, 0.224, 17.98], [7.281, 9.356, 21.919], [5.53, 6.595, 23.683], [7.275, 6.687, 16.202], [0.278, 2.641, 23.307], [10.025, 7.387, 14.456], [5.53, 10.473, 22.2], [0.281, 6.64, 21.732], [9.027, 9.04, 23.741], [2.027, 10.476, 22.206], [5.526, 3.787, 23.73], [7.366, 6.506, 19.625], [4.526, 9.197, 15.354], [8.889, 2.684, 19.536], [9.132, 5.397, 20.054], [2.027, 1.349, 23.674], [9.027, 10.477, 22.207], [7.258, 1.457, 19.607], [2.032, 5.23, 22.207], [0.603, 2.943, 18.296], [9.025, 1.346, 23.68], [5.534, 2.85, 16.643], [5.432, 5.739, 20.024], [1.77, 4.449, 16.103], [5.639, 5.549, 16.304], [6.993, 3.59, 14.356], [8.96, 5.771, 16.614], [3.468, 3.105, 18.608], [0.031, 0.003, 14.95], [7.492, 6.883, 14.187], [4.601, 0.588, 13.968], [0.329, 2.172, 15.66], [3.271, 7.297, 12.197], [3.894, 4.992, 14.82], [0.637, 6.704, 16.113], [0.361, 5.559, 18.134], [8.95, 9.364, 18.052], [8.466, 9.58, 14.327], [3.984, 8.39, 18.47], [5.57, 9.533, 17.314], [7.811, 8.704, 16.25]]}, "structure_after_r2SCAN": {"cell_angstrom": [10.5, 10.5, 29.0], "elements": "O Si O Si O O Si Si O Si O Si O O O O Si O O O O Si Si O O O Si O O O O O Si O O O O Si O O O O Si O O Si Si Si O O O Si O O Si O O O O O O Si Si O O O O O Si Si Si Si O O O O O Hf O Hf O Hf O O O O Hf O O O Hf O O O Hf Hf O O O O O Hf O O O Hf O O O O O Hf Hf Hf Hf Hf Hf O O Hf O O O O Hf Hf O Hf O O Hf O Hf O O O O Hf Hf Hf O O O O O O O O O O O Ca Sm Ca Ca Sm O Sm Ca O Sm O", "tags": "110001111000001110101000011001101010100010010100000011001001111111111100121211121111221212211211111221221222122112122122212212122222111122121211111111111111111111", "positions_angstrom": [[2.174, 9.762, 13.648], [6.859, 3.67, 10.779], [5.775, 4.204, 5.52], [0.482, 7.724, 6.163], [7.397, 4.171, 7.529], [3.086, 4.058, 10.004], [5.295, 10.356, 10.53], [2.925, 8.903, 14.868], [9.092, 4.97, 13.725], [7.151, 4.893, 6.083], [1.87, 5.605, 8.398], [2.647, 4.184, 8.408], [4.549, 8.046, 6.421], [10.038, 4.964, 7.394], [7.018, 2.576, 9.609], [7.153, 5.139, 10.168], [6.262, 6.43, 9.808], [0.224, 9.252, 5.618], [7.301, 7.709, 9.816], [6.677, 8.81, 7.534], [5.332, 3.593, 11.314], [1.114, 0.074, 6.071], [10.056, 5.0, 5.763], [2.691, 8.866, 8.324], [0.391, 0.531, 7.439], [1.222, 7.205, 11.643], [4.124, 4.672, 11.144], [0.072, 7.45, 7.738], [1.223, 1.496, 5.29], [10.13, 6.146, 9.85], [0.151, 0.333, 12.303], [8.544, 4.627, 5.259], [3.129, 9.755, 9.606], [0.797, 4.043, 5.283], [1.699, 1.752, 14.162], [3.434, 2.932, 5.574], [6.724, 10.169, 9.774], [5.918, 7.465, 7.052], [4.088, 4.281, 7.673], [10.306, 6.548, 5.281], [2.821, 7.334, 14.506], [8.363, 1.619, 7.624], [0.286, 5.98, 8.419], [7.911, 3.335, 11.944], [2.669, 10.062, 6.124], [8.1, 3.694, 13.514], [9.507, 0.617, 8.247], [7.537, 9.067, 8.879], [5.611, 6.534, 8.344], [2.092, 7.518, 6.111], [8.942, 9.605, 8.351], [4.738, 3.371, 6.477], [9.992, 8.862, 10.634], [9.976, 0.893, 9.802], [7.131, 2.637, 8.014], [1.788, 3.089, 7.536], [8.974, 6.89, 11.926], [5.706, 2.26, 7.247], [6.842, 6.506, 6.115], [8.694, 2.372, 14.282], [1.802, 10.19, 10.386], [0.223, 10.298, 10.767], [8.815, 6.591, 13.488], [4.881, 6.143, 10.713], [3.497, 5.057, 12.559], [4.235, 8.968, 10.6], [5.474, 0.418, 11.991], [4.18, 0.513, 9.455], [0.928, 0.379, 13.754], [10.276, 7.274, 11.043], [1.808, 2.898, 5.899], [3.081, 8.616, 6.758], [1.74, 8.678, 19.719], [1.842, 9.633, 23.566], [8.774, 8.465, 19.535], [5.342, 9.631, 23.561], [6.074, 1.136, 15.014], [0.049, 7.496, 19.46], [7.098, 1.212, 17.566], [3.593, 3.234, 23.128], [3.436, 0.947, 17.676], [3.807, 1.949, 19.351], [6.638, 8.331, 17.964], [3.4, 6.222, 17.826], [3.595, 4.703, 21.737], [7.094, 4.702, 21.746], [5.099, 4.947, 17.949], [1.851, 7.19, 23.51], [2.037, 9.154, 16.189], [0.092, 4.706, 21.749], [7.092, 3.229, 23.132], [0.197, 8.663, 17.739], [7.051, 5.389, 18.335], [8.842, 7.189, 23.517], [3.424, 7.42, 19.454], [-0.095, 1.954, 19.387], [1.84, 1.02, 19.807], [5.405, 0.744, 19.893], [8.84, 0.71, 19.836], [1.846, 4.382, 23.557], [7.096, 1.977, 21.546], [6.767, 2.748, 15.854], [3.6, 7.232, 21.551], [0.085, 1.98, 21.551], [1.827, 6.06, 19.913], [5.345, 5.821, 22.034], [0.09, 9.952, 21.752], [7.095, 7.23, 21.555], [8.576, 3.492, 16.611], [3.591, 9.951, 21.745], [8.84, 4.381, 23.565], [8.999, 4.822, 18.015], [1.843, 4.874, 17.986], [3.594, 8.483, 23.138], [1.938, 9.963, 18.098], [0.092, 8.485, 23.145], [8.842, 5.822, 22.041], [5.594, 3.254, 19.189], [5.344, 1.938, 23.498], [7.092, 8.482, 23.142], [3.591, 1.977, 21.546], [0.147, 0.866, 17.688], [7.094, 9.949, 21.747], [5.344, 7.187, 23.511], [7.091, 7.289, 15.94], [0.091, 3.234, 23.136], [9.867, 7.512, 14.27], [5.343, 11.065, 22.028], [0.094, 7.232, 21.56], [8.84, 9.633, 23.57], [1.841, 11.069, 22.034], [5.34, 4.38, 23.558], [7.211, 7.125, 19.438], [4.399, 9.512, 14.985], [8.705, 3.232, 19.391], [8.96, 5.989, 19.902], [1.84, 1.942, 23.502], [8.841, 11.069, 22.035], [7.089, 2.002, 19.436], [1.845, 5.822, 22.035], [0.373, 3.468, 18.117], [8.838, 1.939, 23.508], [5.091, 3.58, 16.486], [5.237, 6.379, 19.836], [1.697, 4.846, 16.009], [5.476, 6.196, 16.278], [6.671, 3.95, 14.235], [8.709, 6.472, 16.645], [3.265, 3.737, 18.721], [-0.248, 0.226, 14.868], [7.312, 6.955, 13.985], [4.232, 0.986, 13.695], [0.09, 2.438, 15.754], [3.222, 7.35, 12.139], [3.846, 5.243, 14.841], [0.645, 7.138, 15.906], [0.202, 6.08, 17.981], [8.747, 9.83, 17.72], [8.016, 10.588, 14.012], [3.79, 8.985, 18.31], [5.384, 10.133, 16.958], [7.493, 9.31, 15.811]]}, "notes_on_the_results": {"known_limit": "Where our DFT code holds a lanthanide's 4f shell in the core, it uses pslibrary's PAW files with an added f projector. That projector was set by agreement with VASP, so a repeat in VASP isn't wholly independent. "}, "run_times": ["melt and quench of 2 cells with the learned potential PET-MAD, 64 runs (162 atoms): 2,143 to 5,808 s each on 4 vCPUs (AMD EPYC, Intel Xeon).", "r²SCAN relaxation in our DFT code, 128 runs (162 atoms): 126 to 911 s each on 16 vCPUs (AMD EPYC, Intel Xeon).", "HSE06 single point in our DFT code, 4 runs (162 atoms): 661 to 1,191 s each on 16 vCPUs (AMD EPYC, Intel Xeon)."]}